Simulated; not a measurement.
{"material": "WSi₂ on AlGaN₂(0001)", "family": "contacts to nitride semiconductors", "design": {"semiconductor": "AlGaN2", "face": "(0001)", "contact": "WSi2"}, "name": "WSi₂ on AlGaN₂(0001)", "semiconductor": "AlGaN2", "semiconductor_face": "(0001)", "contact": "WSi2", "contact_structure": "MoSi₂ type", "contact_space_group": "I4/mmm", "spin": "none, so any magnetic order is left out", "terminating_element": null, "segregated_element": null, "method": "Periodic cells of alternating semiconductor and contact, each with two interfaces and its own orientation of the contact, which takes the strain. The learned potential PET-MAD chose each cell's endings and arrangement. Our DFT code then relaxed all but the semiconductor's middle in r²SCAN (PAW, 480 eV). A barrier joins r²SCAN's Fermi level to the bulk's HSE06 band edges through the electrostatic potential in that middle, with spin–orbit coupling in the valence edge. It is the named face's, and the interface energy is the mean of that face's and the opposite one's. The interface energy is against the bulk semiconductor and the strained contact, whose strain energy is the learned potential's, at the chemical potentials given, which are in the middle of any range that is left free, and against the pure element for any added atoms. That with no reservoir has each cell at the potentials that favour it least, of those that the two crystals allow with the difference between the two mixed elements held as given. A relaxation has settled once its forces are under 0.12 eV/Å and the next step promises under 0.03 eV, or once they are under 0.35 eV/Å and two steps have gained under 0.03 eV.", "check_against_measurements": {"summary": "This method failed its comparison with measurements on such contacts. Against published electron barriers of 13 contacts on GaN and AlN, it was 1.16 eV off (root mean square), though studies of n-type and p-type layers differ by more than that among themselves. Within one study, the difference between two contacts was 1.00 eV off, which is worse than the 0.42 eV of predicting none. AlGaN₂, BN, most compounds and interface energies are unchecked. That comparison came before the search was made to favour stoichiometric faces, and a rerun of most of its cases was still worse than predicting none. The calculated gaps of GaN and AlN are 3.15 and 5.61 eV, against a measured 3.43 (Liu et al., MRS Proceedings) and 6.02 (Physical Review B 82, 075208, 2010). So these values are this method's, and aren't known to be a real contact's.", "properties": {}}, "notes": ["across this face the ordered alloy is a stack of pure planes, and each face is tried with only three of its four endings, so which parent compound's layer the contact meets, and a surplus of up to a plane, needn't be a preference", "on this polar face the barrier is rough, as the potential's slope in the semiconductor's middle is followed in a straight line to the face", "every interface is clean and at 0 K; the search lets the outer 3 to 4 Å of each crystal mix, which for a reactive metal can take up most or all of the contact, as that may be only 11 Å thick", "the search is short and can miss the lowest arrangement, and the barriers have no image lowering or band bending", "the k-mesh is shifted to leave out the zone's centre, so states at a band's very edge aren't sampled; a negative barrier means that the Fermi level lies in the band, and its size is rough", "VASP supplied the band edges' small steps from the k-mesh to the true extrema, and the spin–orbit shift", "the two mixed elements' chemical potentials differ as the energies of formation of AlN and GaN do, or as nearly as the contact allows", "in choosing the cells, any more or less N than a stoichiometric face has was priced at whichever end of the semiconductor's range of chemical potentials favours it least", "AlGaN₂ is an ordered crystal, which stands for the alloy with equal parts", "the search could add or remove outer atoms, so the element that meets the contact needn't be the one that usually ends this face"], "electron_barrier_eV": 1.93, "hole_barrier_eV": 2.25, "hse06_band_gap_eV": 4.18, "interface_energy_J_per_m2": 2.19, "interface_energy_with_no_reservoir_J_per_m2": 2.44, "values_are": "means over the cells", "cells_without_a_result": 0, "barrier_standard_error_eV": 0.36, "barrier_standard_error_is": "from these cells' scatter", "chemical_potentials_against_the_elements_eV": {"Al": -2.6, "Ga": -0.65, "N": -0.65, "W": -0.47, "Si": -0.23}, "cells": [{"contact_face": "(101)", "contact_strains_percent": [4.8, -3.5], "area_angstrom2": 68.5, "formula": "Al32Ga39N72Si47W20", "electron_barrier_eV": 1.57, "hole_barrier_eV": 2.61, "interface_energy_J_per_m2": 2.22, "rough_electron_barrier_at_the_opposite_face_eV": 0.09, "k_mesh": [4, 4, 1], "largest_force_eV_per_angstrom": 0.114, "relaxation_settled": true, "thickest_mixed_layer_angstrom": 0.2, "contact_atoms": 67, "contact_atoms_over_3.6_angstrom_from_the_semiconductors": 49, "structure_from_the_learned_potential": {"lattice_angstrom": [[6.291, 0.0, 0.0], [0.0, 10.896, 0.0], [-3.292, 2.066, 37.002]], "species": ["Si", "Si", "Si", "Si", "Si", "W", "W", "W", "W", "W", "Si", "Si", "Si", "Si", "Si", "Si", "Si", "Si", "Si", "N", "N", "N", "N", "N", "N", "N", "N", "Ga", "Ga", "Ga", "Ga", "Ga", "Ga", "Ga", "Ga", "N", "N", "N", "N", "N", "N", "N", "N", "Al", "Al", "Al", "Al", "Al", "Al", "Al", "Al", "N", "N", "N", "N", "N", "N", "N", "N", "Ga", "Ga", "Ga", "Ga", "Ga", "Ga", "Ga", "Ga", "N", "N", "N", "N", "N", "N", "N", "N", "Al", "Al", "Al", "Al", "Al", "Al", "Al", "Al", "N", "N", "N", "N", "N", "N", "N", "N", "Ga", "Ga", "Ga", "Ga", "Ga", "Ga", "Ga", "Ga", "N", "N", "N", "N", "N", "N", "N", "N", "Al", "Al", "Al", "Al", "Al", "Al", "Al", "Al", "N", "N", "N", "N", "N", "N", "N", "N", "Ga", "Ga", "Ga", "Ga", "Ga", "Ga", "Ga", "Ga", "N", "N", "N", "N", "N", "N", "N", "N", "Al", "Al", "Al", "Al", "Al", "Al", "Al", "Al", "N", "N", "N", "N", "N", "N", "N", "N", "Ga", "Ga", "Ga", "Ga", "Ga", "Si", "Ga", "Ga", "Si", "Si", "Si", "Si", "Si", "Si", "Si", "W", "W", "W", "W", "W", "Si", "Si", "Si", "Si", "Si", "Si", "Si", "Si", "Si", "Si", "W", "W", "W", "W", "W", "Si", "Si", "Si", "Si", "Si", "Si", "Si", "Si", "Si", "Si", "W", "W", "W", "W", "W", "Si", "Si", "Si", "Si", "Si"], "cartesian_positions_angstrom": [[2.255, 10.594, -15.109], [4.805, 8.454, -15.091], [6.096, 1.852, -14.952], [1.012, 6.21, -14.863], [3.535, 4.052, -14.798], [0.788, 8.777, -14.098], [4.628, 0.03, -14.099], [5.912, 4.214, -14.002], [3.384, 6.678, -14.018], [2.168, 2.017, -14.015], [3.136, 9.076, -13.319], [4.474, 2.521, -12.718], [0.407, 0.057, -12.63], [5.209, 7.749, -12.496], [2.945, 0.318, -12.306], [1.447, 3.425, -12.222], [1.533, 7.486, -12.185], [2.743, 5.336, -12.094], [0.096, 5.565, -12.052], [4.615, 2.663, -10.753], [0.09, 0.013, -10.764], [4.856, 8.156, -10.684], [3.127, 0.071, -10.566], [1.464, 2.846, -10.507], [1.652, 8.087, -10.51], [3.141, 5.453, -10.376], [6.229, 5.426, -10.299], [4.774, 10.011, -10.046], [6.216, 1.807, -9.976], [1.581, 9.961, -9.93], [3.067, 1.885, -9.879], [4.679, 4.428, -9.834], [3.286, 7.291, -9.824], [0.03, 7.28, -9.729], [1.54, 4.576, -9.645], [4.73, 9.989, -8.044], [6.262, 1.809, -7.997], [1.575, 9.979, -7.979], [3.118, 1.828, -7.946], [3.189, 7.279, -7.894], [4.704, 4.506, -7.887], [0.014, 7.276, -7.833], [1.568, 4.546, -7.771], [3.153, 10.891, -7.376], [6.287, 10.892, -7.37], [4.703, 2.702, -7.306], [1.543, 2.703, -7.295], [1.602, 8.185, -7.295], [4.734, 8.209, -7.292], [3.163, 5.453, -7.263], [6.264, 5.444, -7.252], [-0.001, -0.002, -5.483], [3.15, -0.003, -5.487], [1.56, 2.708, -5.43], [-0.014, 5.451, -5.399], [4.713, 2.711, -5.438], [3.15, 5.455, -5.406], [1.584, 8.18, -5.432], [4.722, 8.193, -5.43], [4.719, 10.003, -4.752], [1.576, 9.998, -4.76], [-0.008, 1.804, -4.746], [4.713, 4.53, -4.733], [3.139, 1.804, -4.752], [1.57, 4.536, -4.744], [0.004, 7.275, -4.742], [3.154, 7.274, -4.737], [4.718, 9.988, -2.798], [1.573, 9.988, -2.798], [0.0, 1.816, -2.798], [4.718, 4.54, -2.798], [3.145, 1.816, -2.798], [1.573, 4.54, -2.798], [0.0, 7.264, -2.798], [3.145, 7.264, -2.798], [0.0, 0.0, -2.226], [3.145, 0.0, -2.226], [1.573, 2.724, -2.226], [0.0, 5.448, -2.226], [4.718, 2.724, -2.226], [3.145, 5.448, -2.226], [1.573, 8.172, -2.226], [4.718, 8.172, -2.226], [0.0, 0.0, -0.334], [3.145, 0.0, -0.334], [1.573, 2.724, -0.334], [0.0, 5.448, -0.334], [4.718, 2.724, -0.334], [3.145, 5.448, -0.334], [1.573, 8.172, -0.334], [4.718, 8.172, -0.334], [4.718, 9.988, 0.334], [1.573, 9.988, 0.334], [0.0, 1.816, 0.334], [4.718, 4.54, 0.334], [3.145, 1.816, 0.334], [1.573, 4.54, 0.334], [0.0, 7.264, 0.334], [3.145, 7.264, 0.334], [4.718, 9.988, 2.3], [1.573, 9.988, 2.3], [0.0, 1.816, 2.3], [4.718, 4.54, 2.3], [3.145, 1.816, 2.3], [1.573, 4.54, 2.3], [0.0, 7.264, 2.3], [3.145, 7.264, 2.3], [0.0, 0.0, 2.872], [3.145, 0.0, 2.872], [1.573, 2.724, 2.872], [0.0, 5.448, 2.872], [4.718, 2.724, 2.872], [3.145, 5.448, 2.872], [1.573, 8.172, 2.872], [4.718, 8.172, 2.872], [-0.001, 0.013, 4.766], [3.137, 0.011, 4.769], [1.572, 2.742, 4.773], [0.003, 5.439, 4.778], [4.721, 2.732, 4.775], [3.14, 5.44, 4.781], [1.571, 8.157, 4.766], [4.718, 8.161, 4.775], [4.716, 9.99, 5.389], [1.565, 9.975, 5.392], [0.008, 1.833, 5.424], [4.718, 4.546, 5.437], [3.141, 1.837, 5.415], [1.571, 4.545, 5.464], [0.004, 7.248, 5.429], [3.142, 7.253, 5.427], [1.557, 9.956, 7.349], [4.71, 9.994, 7.35], [4.717, 4.544, 7.42], [3.14, 1.851, 7.388], [0.022, 1.843, 7.405], [6.298, 7.229, 7.41], [1.573, 4.554, 7.478], [3.147, 7.242, 7.408], [3.114, 0.015, 7.846], [0.004, 0.009, 7.883], [4.727, 8.168, 7.894], [4.727, 2.728, 7.948], [1.573, 8.147, 7.956], [3.158, 5.444, 8.011], [6.274, 5.431, 8.026], [1.584, 2.744, 8.036], [3.06, 0.049, 9.699], [-0.004, 0.024, 9.758], [4.756, 8.198, 9.768], [4.734, 2.803, 9.873], [1.583, 8.108, 9.877], [3.258, 5.4, 9.98], [1.604, 2.779, 9.997], [6.153, 5.347, 10.008], [3.222, 7.332, 10.555], [4.671, 10.04, 10.283], [3.168, 1.789, 10.568], [1.544, 9.99, 10.439], [0.022, 1.78, 10.609], [4.679, 4.452, 10.547], [6.257, 7.276, 10.608], [1.554, 4.576, 10.794], [4.175, 0.127, 12.444], [1.697, 10.185, 12.871], [4.484, 3.769, 12.915], [3.757, 8.394, 12.887], [5.968, 7.509, 13.019], [0.439, 1.425, 13.014], [1.916, 5.592, 13.174], [2.921, 1.496, 14.072], [0.43, 3.693, 14.18], [4.209, 5.934, 14.229], [1.739, 8.008, 14.304], [5.585, 10.128, 14.206], [2.81, 3.958, 14.963], [0.282, 6.133, 15.11], [5.284, 1.818, 15.036], [1.582, 10.551, 15.255], [4.094, 8.372, 15.288], [1.315, 2.172, 16.054], [0.13, 8.622, 16.161], [3.895, -0.031, 16.042], [5.102, 4.304, 16.057], [2.616, 6.434, 16.137], [4.956, 6.77, 17.143], [3.664, 2.418, 17.055], [1.161, 4.593, 17.108], [2.444, 8.957, 17.136], [-0.092, 0.238, 17.088], [3.51, 4.888, 18.086], [2.251, 0.535, 18.058], [6.006, 2.728, 18.049], [1.014, 7.052, 18.127], [4.781, 9.241, 18.109], [2.052, 3.053, 19.029], [0.814, 9.563, 19.08], [4.564, 0.864, 19.018], [5.85, 5.221, 19.081], [3.342, 7.382, 19.117], [5.673, 7.688, 20.096], [4.402, 3.338, 20.008], [1.899, 5.504, 20.049], [3.145, 9.863, 20.031], [0.612, 1.164, 19.984], [4.267, 5.775, 21.115], [2.938, 1.493, 20.978], [0.474, 3.651, 21.045], [1.739, 7.927, 21.148], [5.45, 10.162, 20.999]]}, "structure_relaxed_in_r2scan": {"lattice_angstrom": [[6.291, 0.0, 0.0], [0.0, 10.896, 0.0], [-3.298, 2.012, 37.0]], "species": ["Si", "Si", "Si", "Si", "Si", "W", "W", "W", "W", "W", "Si", "Si", "Si", "Si", "Si", "Si", "Si", "Si", "Si", "N", "N", "N", "N", "N", "N", "N", "N", "Ga", "Ga", "Ga", "Ga", "Ga", "Ga", "Ga", "Ga", "N", "N", "N", "N", "N", "N", "N", "N", "Al", "Al", "Al", "Al", "Al", "Al", "Al", "Al", "N", "N", "N", "N", "N", "N", "N", "N", "Ga", "Ga", "Ga", "Ga", "Ga", "Ga", "Ga", "Ga", "N", "N", "N", "N", "N", "N", "N", "N", "Al", "Al", "Al", "Al", "Al", "Al", "Al", "Al", "N", "N", "N", "N", "N", "N", "N", "N", "Ga", "Ga", "Ga", "Ga", "Ga", "Ga", "Ga", "Ga", "N", "N", "N", "N", "N", "N", "N", "N", "Al", "Al", "Al", "Al", "Al", "Al", "Al", "Al", "N", "N", "N", "N", "N", "N", "N", "N", "Ga", "Ga", "Ga", "Ga", "Ga", "Ga", "Ga", "Ga", "N", "N", "N", "N", "N", "N", "N", "N", "Al", "Al", "Al", "Al", "Al", "Al", "Al", "Al", "N", "N", "N", "N", "N", "N", "N", "N", "Ga", "Ga", "Ga", "Ga", "Ga", "Si", "Ga", "Ga", "Si", "Si", "Si", "Si", "Si", "Si", "Si", "W", "W", "W", "W", "W", "Si", "Si", "Si", "Si", "Si", "Si", "Si", "Si", "Si", "Si", "W", "W", "W", "W", "W", "Si", "Si", "Si", "Si", "Si", "Si", "Si", "Si", "Si", "Si", "W", "W", "W", "W", "W", "Si", "Si", "Si", "Si", "Si"], "cartesian_positions_angstrom": [[2.251, 10.644, -15.07], [4.892, 8.426, -15.032], [6.116, 1.863, -14.925], [1.05, 6.196, -14.803], [3.553, 4.069, -14.808], [0.816, 8.813, -14.016], [4.646, 0.021, -14.054], [5.904, 4.2, -13.972], [3.417, 6.687, -13.976], [2.167, 2.014, -13.962], [3.192, 9.055, -13.431], [4.47, 2.5, -12.732], [0.435, 0.114, -12.671], [5.282, 7.653, -12.474], [2.934, 0.299, -12.337], [1.448, 3.431, -12.202], [1.502, 7.474, -12.169], [2.666, 5.376, -12.105], [0.081, 5.586, -12.047], [4.615, 2.666, -10.696], [0.098, 0.028, -10.74], [4.841, 8.157, -10.634], [3.115, 0.054, -10.58], [1.468, 2.84, -10.47], [1.646, 8.077, -10.468], [3.13, 5.448, -10.357], [6.245, 5.423, -10.258], [4.781, 10.016, -10.082], [6.212, 1.81, -9.969], [1.57, 9.955, -9.939], [3.064, 1.875, -9.884], [4.674, 4.435, -9.846], [3.283, 7.283, -9.817], [0.017, 7.272, -9.725], [1.549, 4.57, -9.638], [4.729, 9.995, -8.036], [6.261, 1.81, -7.968], [1.574, 9.977, -7.97], [3.113, 1.823, -7.931], [3.187, 7.277, -7.87], [4.7, 4.508, -7.872], [0.012, 7.275, -7.815], [1.567, 4.543, -7.75], [3.153, 10.89, -7.386], [6.285, 10.894, -7.379], [4.698, 2.703, -7.314], [1.541, 2.701, -7.297], [1.601, 8.183, -7.301], [4.734, 8.214, -7.302], [3.162, 5.452, -7.266], [6.261, 5.442, -7.262], [0.001, -0.004, -5.473], [3.15, -0.005, -5.477], [1.561, 2.708, -5.417], [-0.015, 5.451, -5.391], [4.711, 2.712, -5.428], [3.15, 5.456, -5.393], [1.584, 8.179, -5.421], [4.723, 8.193, -5.422], [4.72, 10.003, -4.758], [1.576, 9.997, -4.766], [-0.009, 1.802, -4.754], [4.712, 4.529, -4.739], [3.139, 1.803, -4.759], [1.569, 4.536, -4.752], [0.003, 7.275, -4.75], [3.155, 7.276, -4.744], [4.718, 9.988, -2.798], [1.573, 9.988, -2.798], [0.0, 1.816, -2.798], [4.718, 4.54, -2.798], [3.145, 1.816, -2.798], [1.573, 4.54, -2.798], [0.0, 7.264, -2.798], [3.145, 7.264, -2.798], [0.0, 0.0, -2.226], [3.145, 0.0, -2.226], [1.573, 2.724, -2.226], [0.0, 5.448, -2.226], [4.718, 2.724, -2.226], [3.145, 5.448, -2.226], [1.573, 8.172, -2.226], [4.718, 8.172, -2.226], [0.0, 0.0, -0.334], [3.145, 0.0, -0.334], [1.573, 2.724, -0.334], [0.0, 5.448, -0.334], [4.718, 2.724, -0.334], [3.145, 5.448, -0.334], [1.573, 8.172, -0.334], [4.718, 8.172, -0.334], [4.718, 9.988, 0.334], [1.573, 9.988, 0.334], [0.0, 1.816, 0.334], [4.718, 4.54, 0.334], [3.145, 1.816, 0.334], [1.573, 4.54, 0.334], [0.0, 7.264, 0.334], [3.145, 7.264, 0.334], [4.718, 9.988, 2.3], [1.573, 9.988, 2.3], [0.0, 1.816, 2.3], [4.718, 4.54, 2.3], [3.145, 1.816, 2.3], [1.573, 4.54, 2.3], [0.0, 7.264, 2.3], [3.145, 7.264, 2.3], [0.0, 0.0, 2.872], [3.145, 0.0, 2.872], [1.573, 2.724, 2.872], [0.0, 5.448, 2.872], [4.718, 2.724, 2.872], [3.145, 5.448, 2.872], [1.573, 8.172, 2.872], [4.718, 8.172, 2.872], [0.001, 0.018, 4.751], [3.138, 0.017, 4.754], [1.57, 2.748, 4.763], [0.003, 5.441, 4.768], [4.72, 2.736, 4.765], [3.14, 5.443, 4.771], [1.572, 8.16, 4.753], [4.719, 8.167, 4.761], [4.717, 9.998, 5.393], [1.567, 9.979, 5.395], [0.008, 1.837, 5.432], [4.717, 4.551, 5.446], [3.138, 1.842, 5.423], [1.57, 4.55, 5.476], [0.003, 7.251, 5.433], [3.143, 7.256, 5.436], [1.561, 9.965, 7.329], [4.713, 10.011, 7.33], [4.715, 4.553, 7.412], [3.134, 1.861, 7.379], [0.016, 1.85, 7.394], [6.292, 7.238, 7.389], [1.568, 4.563, 7.472], [3.148, 7.251, 7.396], [3.116, 0.022, 7.865], [0.011, 0.013, 7.901], [4.73, 8.191, 7.907], [4.721, 2.735, 7.958], [1.567, 8.159, 7.964], [3.156, 5.453, 8.031], [6.269, 5.447, 8.048], [1.576, 2.749, 8.059], [3.069, 0.058, 9.7], [0.028, 0.032, 9.755], [4.76, 8.242, 9.754], [4.726, 2.821, 9.862], [1.566, 8.107, 9.85], [3.261, 5.4, 9.986], [1.588, 2.784, 10.004], [6.146, 5.365, 10.013], [3.226, 7.369, 10.552], [4.69, 10.076, 10.35], [3.164, 1.793, 10.593], [1.574, 9.986, 10.483], [0.004, 1.777, 10.621], [4.684, 4.456, 10.57], [6.238, 7.323, 10.641], [1.559, 4.588, 10.801], [4.408, 0.336, 12.418], [1.718, 10.107, 12.899], [4.492, 3.766, 12.957], [3.642, 8.082, 12.83], [5.947, 7.564, 13.048], [0.484, 1.392, 13.087], [1.949, 5.566, 13.269], [2.949, 1.439, 14.092], [0.448, 3.682, 14.222], [4.229, 5.898, 14.286], [1.744, 7.986, 14.375], [5.597, 10.105, 14.21], [2.819, 3.908, 15.025], [0.283, 6.106, 15.133], [5.29, 1.779, 15.096], [1.564, 10.51, 15.255], [4.083, 8.346, 15.284], [1.322, 2.113, 16.083], [0.121, 8.599, 16.203], [3.884, -0.077, 16.052], [5.113, 4.265, 16.101], [2.616, 6.402, 16.171], [4.955, 6.728, 17.173], [3.673, 2.375, 17.089], [1.168, 4.55, 17.136], [2.45, 8.924, 17.176], [-0.093, 0.206, 17.117], [3.508, 4.843, 18.126], [2.247, 0.503, 18.092], [6.018, 2.685, 18.098], [1.006, 7.012, 18.154], [4.78, 9.211, 18.143], [2.061, 3.012, 19.062], [0.821, 9.541, 19.11], [4.574, 0.828, 19.051], [5.852, 5.181, 19.122], [3.344, 7.341, 19.14], [5.672, 7.651, 20.129], [4.41, 3.298, 20.044], [1.895, 5.467, 20.085], [3.158, 9.828, 20.072], [0.621, 1.131, 20.037], [4.254, 5.755, 21.155], [2.941, 1.449, 21.003], [0.482, 3.614, 21.095], [1.743, 7.915, 21.176], [5.462, 10.126, 21.043]]}}, {"contact_face": "(101)", "contact_strains_percent": [4.8, -3.5], "area_angstrom2": 68.5, "formula": "Al32Ga40N73Si46W20", "electron_barrier_eV": 2.3, "hole_barrier_eV": 1.89, "interface_energy_J_per_m2": 2.16, "rough_electron_barrier_at_the_opposite_face_eV": 0.48, "k_mesh": [4, 4, 1], "largest_force_eV_per_angstrom": 0.027, "relaxation_settled": true, "thickest_mixed_layer_angstrom": 0.0, "contact_atoms": 66, "contact_atoms_over_3.6_angstrom_from_the_semiconductors": 47, "structure_from_the_learned_potential": {"lattice_angstrom": [[6.291, 0.0, 0.0], [0.0, 10.896, 0.0], [2.495, 3.145, 37.205]], "species": ["Si", "Si", "Si", "Si", "Si", "W", "W", "W", "W", "W", "Si", "Si", "Si", "Si", "Si", "Si", "Si", "Si", "N", "N", "N", "N", "N", "N", "N", "N", "Ga", "Ga", "Ga", "Ga", "Ga", "Ga", "Ga", "Ga", "N", "N", "N", "N", "N", "N", "N", "N", "Al", "Al", "Al", "Al", "Al", "Al", "Al", "Al", "N", "N", "N", "N", "N", "N", "N", "N", "Ga", "Ga", "Ga", "Ga", "Ga", "Ga", "Ga", "Ga", "N", "N", "N", "N", "N", "N", "N", "N", "Al", "Al", "Al", "Al", "Al", "Al", "Al", "Al", "N", "N", "N", "N", "N", "N", "N", "N", "Ga", "Ga", "Ga", "Ga", "Ga", "Ga", "Ga", "Ga", "N", "N", "N", "N", "N", "N", "N", "N", "Al", "Al", "Al", "Al", "Al", "Al", "Al", "Al", "N", "N", "N", "N", "N", "N", "N", "N", "Ga", "Ga", "Ga", "Ga", "Ga", "Ga", "Ga", "Ga", "N", "N", "N", "N", "N", "N", "N", "N", "Al", "Al", "Al", "Al", "Al", "Al", "Al", "Al", "N", "N", "N", "N", "N", "N", "N", "N", "Ga", "Ga", "Ga", "Ga", "Ga", "Ga", "Ga", "Ga", "N", "Si", "Si", "Si", "Si", "Si", "Si", "Si", "Si", "W", "W", "W", "W", "W", "Si", "Si", "Si", "Si", "Si", "Si", "Si", "Si", "Si", "Si", "W", "W", "W", "W", "W", "Si", "Si", "Si", "Si", "Si", "Si", "Si", "Si", "Si", "Si", "W", "W", "W", "W", "W", "Si", "Si", "Si", "Si", "Si"], "cartesian_positions_angstrom": [[2.935, 5.226, -15.018], [5.466, 3.098, -15.014], [1.662, 0.949, -14.811], [0.416, 7.43, -14.785], [4.232, 9.567, -14.725], [0.663, 4.822, -14.019], [1.838, 9.448, -13.965], [5.572, 0.742, -13.968], [3.126, 2.801, -13.991], [4.332, 6.993, -13.949], [3.343, 0.18, -12.672], [3.006, 5.285, -12.564], [1.152, 2.644, -12.527], [5.044, 2.85, -12.439], [0.042, 10.208, -12.192], [6.174, 6.146, -12.192], [1.369, 8.005, -12.118], [4.988, 8.308, -12.05], [3.237, 0.058, -10.723], [1.485, 2.7, -10.696], [3.069, 5.377, -10.684], [4.781, 2.752, -10.634], [0.086, 10.797, -10.487], [6.196, 5.566, -10.49], [1.624, 8.163, -10.372], [4.684, 8.175, -10.321], [3.139, 1.866, -10.022], [1.481, 4.521, -9.956], [6.29, 1.76, -9.894], [4.666, 4.545, -9.894], [1.723, 10.018, -9.838], [3.151, 7.158, -9.812], [4.716, 10.043, -9.791], [0.012, 7.318, -9.658], [3.14, 1.828, -8.025], [1.548, 4.534, -7.985], [6.287, 1.804, -7.955], [4.698, 4.538, -7.95], [1.618, 10.0, -7.898], [3.147, 7.23, -7.877], [4.718, 10.008, -7.872], [0.006, 7.275, -7.78], [1.571, 2.722, -7.36], [4.708, 2.717, -7.355], [0.022, 10.899, -7.306], [3.124, 5.422, -7.307], [6.279, 5.429, -7.3], [3.157, 0.038, -7.297], [4.702, 8.178, -7.264], [1.6, 8.181, -7.264], [0.008, 0.002, -5.438], [3.15, 0.02, -5.432], [1.573, 2.723, -5.476], [-0.006, 5.435, -5.434], [4.715, 2.721, -5.472], [3.135, 5.435, -5.438], [1.581, 8.18, -5.407], [4.709, 8.178, -5.407], [4.721, 9.999, -4.742], [1.581, 9.999, -4.74], [-0.0, 1.821, -4.76], [4.712, 4.53, -4.75], [3.144, 1.83, -4.75], [1.566, 4.53, -4.747], [-0.0, 7.262, -4.746], [3.144, 7.255, -4.736], [4.718, 9.988, -2.798], [1.573, 9.988, -2.798], [0.0, 1.816, -2.798], [4.718, 4.54, -2.798], [3.145, 1.816, -2.798], [1.573, 4.54, -2.798], [0.0, 7.264, -2.798], [3.145, 7.264, -2.798], [0.0, 0.0, -2.226], [3.145, 0.0, -2.226], [1.573, 2.724, -2.226], [0.0, 5.448, -2.226], [4.718, 2.724, -2.226], [3.145, 5.448, -2.226], [1.573, 8.172, -2.226], [4.718, 8.172, -2.226], [0.0, 0.0, -0.334], [3.145, 0.0, -0.334], [1.573, 2.724, -0.334], [0.0, 5.448, -0.334], [4.718, 2.724, -0.334], [3.145, 5.448, -0.334], [1.573, 8.172, -0.334], [4.718, 8.172, -0.334], [4.718, 9.988, 0.334], [1.573, 9.988, 0.334], [0.0, 1.816, 0.334], [4.718, 4.54, 0.334], [3.145, 1.816, 0.334], [1.573, 4.54, 0.334], [0.0, 7.264, 0.334], [3.145, 7.264, 0.334], [4.718, 9.988, 2.3], [1.573, 9.988, 2.3], [0.0, 1.816, 2.3], [4.718, 4.54, 2.3], [3.145, 1.816, 2.3], [1.573, 4.54, 2.3], [0.0, 7.264, 2.3], [3.145, 7.264, 2.3], [0.0, 0.0, 2.872], [3.145, 0.0, 2.872], [1.573, 2.724, 2.872], [0.0, 5.448, 2.872], [4.718, 2.724, 2.872], [3.145, 5.448, 2.872], [1.573, 8.172, 2.872], [4.718, 8.172, 2.872], [-0.007, 0.002, 4.763], [3.144, -0.003, 4.771], [1.577, 2.727, 4.766], [0.005, 5.45, 4.766], [4.722, 2.725, 4.77], [3.143, 5.454, 4.775], [1.565, 8.17, 4.771], [4.714, 8.168, 4.773], [4.719, 9.984, 5.427], [1.562, 9.988, 5.418], [0.009, 1.815, 5.42], [4.724, 4.548, 5.417], [3.147, 1.816, 5.419], [1.572, 4.54, 5.43], [-0.005, 7.26, 5.436], [3.138, 7.272, 5.438], [1.548, 9.992, 7.378], [4.733, 4.551, 7.378], [4.72, 9.978, 7.4], [0.024, 1.816, 7.387], [1.576, 4.536, 7.404], [3.124, 7.281, 7.425], [3.157, 1.811, 7.392], [6.277, 7.25, 7.414], [1.53, 8.196, 7.974], [4.742, 2.732, 7.91], [4.718, 8.167, 7.979], [3.13, 10.874, 7.922], [3.155, 5.445, 7.937], [0.009, 5.439, 7.994], [6.281, 0.009, 7.965], [1.592, 2.724, 7.968], [4.775, 2.738, 9.785], [3.113, 10.834, 9.805], [3.181, 5.452, 9.823], [1.46, 8.24, 9.882], [4.712, 8.158, 9.909], [6.244, 0.035, 9.883], [1.637, 2.713, 9.899], [0.029, 5.409, 9.928], [6.256, 7.216, 10.647], [3.24, 1.77, 10.412], [3.075, 7.29, 10.408], [4.697, 9.978, 10.508], [4.713, 4.507, 10.537], [0.02, 1.851, 10.544], [1.649, 4.542, 10.579], [1.525, 10.063, 10.609], [4.403, 10.138, 12.483], [2.365, 7.15, 12.658], [3.899, 0.999, 12.64], [2.094, 4.695, 13.065], [4.372, 4.005, 13.036], [0.092, 2.013, 13.072], [1.336, 10.776, 13.148], [6.254, 6.744, 13.253], [3.764, 8.923, 13.587], [3.961, 6.44, 14.451], [2.625, 2.116, 14.451], [5.288, 10.825, 14.474], [1.478, 8.619, 14.521], [0.135, 4.296, 14.504], [2.872, 10.551, 15.369], [5.429, 8.332, 15.367], [1.6, 6.144, 15.382], [4.091, 3.932, 15.491], [0.343, 1.785, 15.51], [5.585, 5.841, 16.395], [1.783, 3.679, 16.386], [0.572, 10.198, 16.415], [3.083, 8.021, 16.389], [4.311, 1.472, 16.354], [1.99, 1.2, 17.407], [4.514, 9.919, 17.386], [3.246, 5.552, 17.372], [5.752, 3.365, 17.392], [0.733, 7.732, 17.389], [3.416, 3.065, 18.39], [5.93, 0.9, 18.405], [4.687, 7.449, 18.356], [0.91, 5.247, 18.366], [2.173, 9.628, 18.383], [4.869, 4.919, 19.345], [1.089, 2.735, 19.383], [6.135, 9.303, 19.36], [2.359, 7.123, 19.326], [3.604, 0.577, 19.387], [1.267, 0.28, 20.358], [3.786, 9.003, 20.313], [2.528, 4.636, 20.298], [5.038, 2.467, 20.321], [6.313, 6.809, 20.289], [2.68, 2.209, 21.39], [5.193, 10.935, 21.414], [3.996, 6.479, 21.279], [0.167, 4.334, 21.343], [1.488, 8.698, 21.356]]}, "structure_relaxed_in_r2scan": {"lattice_angstrom": [[6.291, 0.0, 0.0], [0.0, 10.896, 0.0], [2.484, 3.195, 37.179]], "species": ["Si", "Si", "Si", "Si", "Si", "W", "W", "W", "W", "W", "Si", "Si", "Si", "Si", "Si", "Si", "Si", "Si", "N", "N", "N", "N", "N", "N", "N", "N", "Ga", "Ga", "Ga", "Ga", "Ga", "Ga", "Ga", "Ga", "N", "N", "N", "N", "N", "N", "N", "N", "Al", "Al", "Al", "Al", "Al", "Al", "Al", "Al", "N", "N", "N", "N", "N", "N", "N", "N", "Ga", "Ga", "Ga", "Ga", "Ga", "Ga", "Ga", "Ga", "N", "N", "N", "N", "N", "N", "N", "N", "Al", "Al", "Al", "Al", "Al", "Al", "Al", "Al", "N", "N", "N", "N", "N", "N", "N", "N", "Ga", "Ga", "Ga", "Ga", "Ga", "Ga", "Ga", "Ga", "N", "N", "N", "N", "N", "N", "N", "N", "Al", "Al", "Al", "Al", "Al", "Al", "Al", "Al", "N", "N", "N", "N", "N", "N", "N", "N", "Ga", "Ga", "Ga", "Ga", "Ga", "Ga", "Ga", "Ga", "N", "N", "N", "N", "N", "N", "N", "N", "Al", "Al", "Al", "Al", "Al", "Al", "Al", "Al", "N", "N", "N", "N", "N", "N", "N", "N", "Ga", "Ga", "Ga", "Ga", "Ga", "Ga", "Ga", "Ga", "N", "Si", "Si", "Si", "Si", "Si", "Si", "Si", "Si", "W", "W", "W", "W", "W", "Si", "Si", "Si", "Si", "Si", "Si", "Si", "Si", "Si", "Si", "W", "W", "W", "W", "W", "Si", "Si", "Si", "Si", "Si", "Si", "Si", "Si", "Si", "Si", "W", "W", "W", "W", "W", "Si", "Si", "Si", "Si", "Si"], "cartesian_positions_angstrom": [[2.927, 5.199, -14.97], [5.482, 3.066, -14.967], [1.669, 0.926, -14.798], [0.41, 7.394, -14.724], [4.247, 9.53, -14.681], [0.662, 4.799, -13.948], [1.851, 9.443, -13.94], [5.604, 0.725, -13.943], [3.138, 2.775, -13.937], [4.34, 6.972, -13.902], [3.32, 0.266, -12.703], [2.996, 5.216, -12.571], [1.14, 2.549, -12.54], [5.087, 2.958, -12.465], [0.049, 10.215, -12.174], [6.18, 6.127, -12.168], [1.344, 8.009, -12.12], [5.044, 8.287, -12.062], [3.24, 0.064, -10.681], [1.479, 2.696, -10.662], [3.065, 5.365, -10.641], [4.795, 2.763, -10.619], [0.088, 10.791, -10.45], [6.196, 5.573, -10.44], [1.623, 8.159, -10.351], [4.702, 8.173, -10.309], [3.145, 1.878, -10.043], [1.476, 4.512, -9.955], [6.286, 1.759, -9.894], [4.662, 4.544, -9.886], [1.736, 10.021, -9.837], [3.16, 7.155, -9.834], [4.713, 10.041, -9.8], [0.018, 7.322, -9.643], [3.141, 1.834, -8.006], [1.542, 4.534, -7.959], [6.285, 1.801, -7.935], [4.696, 4.539, -7.925], [1.62, 9.997, -7.88], [3.148, 7.23, -7.872], [4.718, 10.004, -7.86], [0.007, 7.278, -7.758], [1.57, 2.722, -7.367], [4.708, 2.718, -7.359], [0.022, 10.896, -7.315], [3.12, 5.422, -7.313], [6.277, 5.429, -7.302], [3.16, 0.043, -7.308], [4.699, 8.178, -7.273], [1.605, 8.181, -7.271], [0.009, 0.0, -5.428], [3.152, 0.021, -5.424], [1.573, 2.722, -5.463], [-0.006, 5.438, -5.419], [4.717, 2.72, -5.458], [3.135, 5.436, -5.427], [1.584, 8.181, -5.397], [4.708, 8.179, -5.399], [4.721, 10.0, -4.75], [1.583, 9.999, -4.747], [0.001, 1.819, -4.766], [4.711, 4.53, -4.756], [3.144, 1.83, -4.756], [1.566, 4.529, -4.754], [0.0, 7.264, -4.754], [3.145, 7.255, -4.742], [4.718, 9.988, -2.798], [1.573, 9.988, -2.798], [0.0, 1.816, -2.798], [4.718, 4.54, -2.798], [3.145, 1.816, -2.798], [1.573, 4.54, -2.798], [0.0, 7.264, -2.798], [3.145, 7.264, -2.798], [0.0, 0.0, -2.226], [3.145, 0.0, -2.226], [1.573, 2.724, -2.226], [0.0, 5.448, -2.226], [4.718, 2.724, -2.226], [3.145, 5.448, -2.226], [1.573, 8.172, -2.226], [4.718, 8.172, -2.226], [0.0, 0.0, -0.334], [3.145, 0.0, -0.334], [1.573, 2.724, -0.334], [0.0, 5.448, -0.334], [4.718, 2.724, -0.334], [3.145, 5.448, -0.334], [1.573, 8.172, -0.334], [4.718, 8.172, -0.334], [4.718, 9.988, 0.334], [1.573, 9.988, 0.334], [0.0, 1.816, 0.334], [4.718, 4.54, 0.334], [3.145, 1.816, 0.334], [1.573, 4.54, 0.334], [0.0, 7.264, 0.334], [3.145, 7.264, 0.334], [4.718, 9.988, 2.3], [1.573, 9.988, 2.3], [0.0, 1.816, 2.3], [4.718, 4.54, 2.3], [3.145, 1.816, 2.3], [1.573, 4.54, 2.3], [0.0, 7.264, 2.3], [3.145, 7.264, 2.3], [0.0, 0.0, 2.872], [3.145, 0.0, 2.872], [1.573, 2.724, 2.872], [0.0, 5.448, 2.872], [4.718, 2.724, 2.872], [3.145, 5.448, 2.872], [1.573, 8.172, 2.872], [4.718, 8.172, 2.872], [-0.007, -0.001, 4.752], [3.144, -0.007, 4.76], [1.578, 2.725, 4.753], [0.006, 5.449, 4.755], [4.723, 2.724, 4.757], [3.144, 5.453, 4.764], [1.564, 8.167, 4.762], [4.715, 8.164, 4.763], [4.72, 9.979, 5.433], [1.561, 9.985, 5.425], [0.01, 1.813, 5.424], [4.725, 4.545, 5.423], [3.149, 1.814, 5.424], [1.572, 4.538, 5.436], [-0.006, 7.256, 5.448], [3.137, 7.271, 5.447], [1.544, 9.987, 7.369], [4.732, 4.545, 7.368], [4.719, 9.968, 7.388], [0.023, 1.811, 7.372], [1.577, 4.53, 7.391], [3.122, 7.279, 7.414], [3.16, 1.805, 7.374], [6.275, 7.243, 7.41], [1.528, 8.193, 7.994], [4.744, 2.727, 7.928], [4.715, 8.16, 8.005], [3.129, 10.87, 7.93], [3.156, 5.442, 7.95], [0.009, 5.428, 8.011], [6.276, 0.008, 7.981], [1.592, 2.715, 7.979], [4.777, 2.735, 9.786], [3.112, 10.825, 9.788], [3.182, 5.456, 9.812], [1.458, 8.239, 9.889], [4.71, 8.146, 9.928], [6.229, 0.038, 9.876], [1.642, 2.697, 9.882], [0.034, 5.391, 9.925], [6.266, 7.193, 10.653], [3.246, 1.763, 10.436], [3.069, 7.277, 10.457], [4.685, 9.977, 10.521], [4.704, 4.504, 10.574], [0.026, 1.857, 10.59], [1.666, 4.523, 10.595], [1.514, 10.077, 10.617], [4.351, 10.17, 12.482], [2.351, 7.18, 12.694], [3.775, 0.992, 12.65], [2.066, 4.633, 13.038], [4.4, 4.11, 13.036], [0.109, 2.029, 13.125], [1.306, 10.731, 13.116], [6.287, 6.746, 13.298], [3.756, 8.978, 13.625], [3.968, 6.498, 14.457], [2.628, 2.133, 14.494], [5.275, 10.862, 14.501], [1.491, 8.623, 14.574], [0.132, 4.318, 14.561], [2.87, 10.583, 15.4], [5.427, 8.379, 15.373], [1.62, 6.167, 15.413], [4.098, 3.958, 15.516], [0.358, 1.814, 15.546], [5.583, 5.888, 16.407], [1.788, 3.705, 16.422], [0.581, 10.234, 16.415], [3.096, 8.055, 16.415], [4.318, 1.503, 16.371], [1.997, 1.224, 17.452], [4.522, 9.944, 17.418], [3.256, 5.578, 17.398], [5.75, 3.394, 17.427], [0.738, 7.76, 17.43], [3.42, 3.09, 18.414], [5.942, 0.924, 18.433], [4.69, 7.488, 18.374], [0.914, 5.283, 18.38], [2.18, 9.658, 18.402], [4.871, 4.952, 19.37], [1.095, 2.759, 19.409], [6.138, 9.331, 19.377], [2.366, 7.145, 19.358], [3.612, 0.602, 19.407], [1.281, 0.306, 20.382], [3.792, 9.032, 20.34], [2.535, 4.67, 20.314], [5.045, 2.507, 20.344], [6.317, 6.848, 20.31], [2.685, 2.216, 21.415], [5.199, 10.946, 21.433], [4.009, 6.51, 21.301], [0.175, 4.357, 21.367], [1.486, 8.716, 21.382]]}}], "notes_on_the_results": {"notes": ["the search could add or remove atoms at the chemical potentials given, as if from a reservoir, and the interface energy includes what that gained; had the two crystals been their only source, with pure elements left over or the alloy's proportions shifted, the same cells would give 2.44 J/m², or less if those elements reacted in turn"]}, "run_times": ["structure search with the learned potential PET-MAD, 3 runs (169 to 211 atoms): 734 to 1,258 s each on 16 vCPUs (AMD EPYC).", "r²SCAN relaxation in our DFT code, 2 runs (210 to 211 atoms): 281 to 379 s each on 16 vCPUs (AMD EPYC).", "r²SCAN single point in our DFT code (210 atoms): 1,742 s on 16 vCPUs (Intel Xeon).", "r²SCAN single point in our DFT code (211 atoms): 183 s on 16 vCPUs (AMD EPYC)."]}